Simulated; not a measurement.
{"step": "MoF6* + Si* → MoF5* + SiF*", "covered_by": "Si*, 12 in the cell, or 8.9 a nm²", "face": "Mo₃Si(110)", "about": "Part of a network of reactions for the thermal atomic layer deposition of Mo3Si on itself. The slab was cut from the crystal at rev-vdW-DF2's lattice (a = 4.891 Å), and is 6.7 Å thick, with its lowest 44% of atoms held and Si outermost. In rev-vdW-DF2 it had the lowest surface energy of 15 endings of 5 low-index faces that aren't polar, each in its smallest cell, at chemical potentials midway between those of the film's equilibria with its two neighbouring solids. In rev-vdW-DF2's tests of this slab with Cl, CO and an adatom, a finer k-mesh than the energies' moved an energy of adsorption by up to 0.008 eV (0.5%), a wider cell (where the site was the same) by 0.005 eV (0.3%), and more held layers by 0.05 eV (3.1%), where the percentages are of those energies' mean size.", "method": "Plane-wave PAW DFT in our DFT code. rev-vdW-DF2 made the structures and vibrations, from starts that learned potentials proposed, and r²SCAN+rVV10, optB88-vdW and RPBE are single points on those structures. optB88-vdW is close kin to rev-vdW-DF2, so their agreement shows little. RPBE has no dispersion, so it binds large fragments too weakly, to the slab and to each other. A star marks what is adsorbed. Energies are electronic, with no zero-point energy unless they say so. PET-MAD ran with D3 dispersion. The slab is Mo48Si24, with its lowest 32 atoms held, in a cell of 1.35 nm² by 27.5 Å, with a dipole correction. Its k-mesh is 2×2 shifted for structures and 3×3 shifted for energies, which are extrapolated from a Gaussian smearing of 0.2 eV. Each energy had a search for lower electronic states. rev-vdW-DF2's also tested for a magnet, and the other methods have spin only where it found one. In a bond or a structure the slab's atoms are marked (s) and the layer's (l), and z is from the slab's highest atom under the layer alone. Atoms count as bonded within 1.22 times the sum of their covalent radii plus 0.1 Å, and hollows of different stacking aren't told apart. Wavenumbers are with the slab held still, so by the reduced mass the stretch of a bond to one of its atoms is too low, by up to about half where that atom is much the lighter. The layer is held still too, so the stretch of a heavy atom's bond to one of its light atoms can be several times too low. The layer serves as the surface. Its atoms stay near their places in the lowest arrangement found in which all touch the slab, and none of the slab's moves by over about 1.8 Å. Each energy is taken against that layer alone. Whatever the equation names is added to the whole layer. Whether such a layer would form, or last at a process's temperature, isn't tested here. Each reactant and product is at its lowest found, in a cell of its own with the whole layer. But MoF6* was sought by landing the free molecule, so a lower form may lie behind a barrier. A path may pass through such a form, and the values still count from the given one.", "the_layer_alone_in_rev-vdW-DF2": {"copies_by_their_bonds": {"Si to 3 Mo and 2 Si": 6, "Si to 2 Mo and 2 Si": 4, "Si to 3 Mo and 1 Si": 2}, "contacts_of_bonding_length_between_copies": {"Si–Si": 9}}, "search": "The learned potential PET-MAD began 18 scans and 40 guesses with the bonds half made, and refined the lowest. Another search began from a low pose of MoF6* that DFT had relaxed. DFT tried only the lowest few paths, and a lower one may exist. Moves between sites are taken to be faster than the step.", "known_errors": ["Against 15 barriers of small molecules on Ru, Rh, Ir and NiAl, derived from measurements (three are those of functionals that match molecular beams, one of them RPBE), the mean absolute error was 0.41 eV (46% of the mean size) in rev-vdW-DF2, 0.50 (55%) in r²SCAN+rVV10, 0.35 (39%) in optB88-vdW and 0.16 (18%) in RPBE. On average rev-vdW-DF2 put the 7 from the gas 0.56 eV (77%) too low, the 5 splittings on the surface 0.29 eV (31%) too low and the 3 recombinations 0.28 eV (22%) too high. In rev-vdW-DF2, 29 differences between them of over 0.2 eV (0.87 on average) were 58% off, and 86% had the right sign. So rev-vdW-DF2 missed our pass mark (0.2 eV and 25%, with differences under 50% off and 85% right in sign). RPBE met it. Trends between faces are barely tested. No measured case had a halogen, a precursor or a large ligand, or was on Mo or a silicide.", "In all 26 whole reactions that were checked against tabulated enthalpies (of metal halides, carbonyls and RuO₄), all four methods put the way from the gaseous precursor to the film too far uphill, by a mean 1.6 to 1.9 eV a molecule (47% to 57% of the mean size). Their spread doesn't show this error, and how it's shared among the steps is unknown.", "That check is of clean faces. Among spectators only two values were checked, water's binding among O on Ru and CO's barrier to burning among O on Rh (with 0.44 of a layer, against the measured 0.5), and the mean absolute error was 0.18 eV (20% of the mean size) in rev-vdW-DF2, 0.33 (37%) in r²SCAN+rVV10, 0.18 (21%) in optB88-vdW and 0.27 (30%) in RPBE. These are too few for a pass.", "A lower arrangement may exist. A fragment that is no step's reactant has seldom had such a start.", "Of 161 random states and tops on covered faces, a search twice as long from another seed found one lower by over 0.1 eV for 29 (18%), by 1.12 eV at most, and only a higher one for 25. It found one for 1 of the 2 that had none.", "In 14 random cases with no spin in the narrower cells, VASP's r²SCAN+rVV10 gave the saddles' heights over their two ends within 0.008 eV of this program's on average (1.0% of their mean size), and 0.04 eV at worst."], "outcome": "The top is a saddle that was converged on DFT's forces, with a negative curvature along its mode. DFT relaxations from its two sides gave the structures before and after it. Those could stop at 0.05 eV/Å, so either may be a shelf and no true minimum. It's the highest point of a path of several stages, not all of which DFT followed.", "top_above_the_reactants_eV": {"covered": {"rev-vdW-DF2": 1.14, "r²SCAN+rVV10": 1.85, "optB88-vdW": 1.24, "RPBE": 1.35, "range": "0.71 eV, 51% of their mean size (0.71 eV without RPBE)"}, "clean": {"rev-vdW-DF2": 0.73, "r²SCAN+rVV10": 0.99, "optB88-vdW": 0.78, "RPBE": 1.11}}, "rates": {"about": "By transition-state theory, at kT/h over the highest in free energy of the top and the two sides, with no tunnelling, diffusion or count of equivalent paths. Where two fragments meet, a constant is per site, and is to be multiplied by both coverages. The adsorbate's atoms vibrate harmonically on a rigid slab, with imaginary modes and those under 50 cm⁻¹ raised to that, which understates the entropy of what is loosely bound. They leave out the layer's own vibrations and the entropy of its arrangements. The products apart have no energy here, so no rise to them is counted.", "°C": [200, 300, 400], "forward": {"rev-vdW-DF2_zero_point_change_to_the_top_eV": -0.01, "rev-vdW-DF2_prefactor_over_the_top_at_300_°C_per_s": "8.8e+12", "log10_rate_constant_per_s": {"rev-vdW-DF2": [0.9, 3.1, 4.5], "r²SCAN+rVV10": [-6.6, -3.2, -0.8], "optB88-vdW": [-0.1, 2.2, 3.8], "RPBE": [-1.4, 1.2, 2.9], "range": [7.5, 6.3, 5.3], "range_without_RPBE": [7.5, 6.3, 5.3]}}}, "in_rev-vdW-DF2": {"apart": {"MoF6*": "F to 1 Si (×2)", "Si*": "Si to 1 Mo and 3 Si", "MoF5*": "Mo to 3 Si; F to 1 Si (×3)"}, "along_the_path": {"before": {"eV_against_the_top_on_the_structures_mesh": -0.14, "parting_Mo1–F4_Å": 1.88, "forming_F4–Si8_Å": 3.16, "bonded": "Si to 2 Mo and 3 Si"}, "top": {"eV_against_the_top_on_the_structures_mesh": 0.0, "parting_Mo1–F4_Å": 1.98, "forming_F4–Si8_Å": 2.23, "bonded": "Si to 2 Mo and 3 Si"}, "after": {"eV_against_the_top_on_the_structures_mesh": -0.96, "parting_Mo1–F4_Å": 2.32, "forming_F4–Si8_Å": 1.68, "bonded": "F to 1 Si; Si to 2 Mo and 3 Si"}}, "at_the_top": {"bonds_to_the_slab_Å": {"Si8–Si(l)": [2.4], "Si8–Si(s)": [2.46, 2.85], "Si8–Mo(s)": [2.56, 2.89]}, "own_bonds_Å": {"Mo1–F2": 1.85, "Mo1–F3": 1.89, "Mo1–F4": 1.98, "Mo1–F5": 1.86, "Mo1–F6": 1.9, "Mo1–F7": 1.86, "F4–Si8": 2.23}, "bader_charge_e": -0.43, "bader_charges_e": {"Mo1": 2.85, "F2": -0.55, "F3": -0.62, "F4": -0.69, "F5": -0.56, "F6": -0.64, "F7": -0.56, "Si8": 0.34}, "work_function_eV": {"the_layer_alone": 4.97, "with_it": 5.85}, "moment_of_the_cell_μB": 0.75, "wavenumbers_cm-1": "119i 10 14 25 37 48 77 122 132 143 203 227 237 238 239 250 268 277 429 489 572 645 658 680", "structure_Å": "Mo1 0.00 0.00 4.31; F2 1.35 -0.09 5.58; F3 -1.26 0.03 2.91; F4 0.78 -1.61 3.46; F5 -0.72 1.55 5.05; F6 1.17 0.95 3.16; F7 -1.14 -1.09 5.31; Si8 1.96 -1.40 1.58; Mo(s) 0.57 -1.23 -0.55; Mo(s) 3.69 -1.01 -0.70; Si(s) 2.10 -3.24 -0.06; Si(s) 1.95 0.92 -0.06; Si(l) 4.06 -2.55 1.40"}}, "notes": ["The equation's Si* is a further atom on the whole layer, which is often bound more weakly than the layer's own, and its coverage isn't the layer's. Handing the same piece to the layer's own atoms is another step, the plain splitting.", "MoF6* is taken as it lands from the gas, with no full bond from its Mo to the slab. A form with one may be much lower, and may be the one in which it lands on another face.", "The two faces' tops are bound in unlike ways, so their difference includes a change of path."], "doubts": ["Some of these results are doubtful; see the notes after them."], "notes_on_the_results": {"doubts": ["In rev-vdW-DF2 1 of 4 starts of MoF5* on the clean face didn't stay as they were. The lowest of those became MoF4* + F*, 0.06 eV above the given state, which may be short-lived.", "Past the top the new bond has formed, but the products are still joined. DFT didn't follow the rest of the way, so the barrier may be too low."]}, "run_times": ["a search for a fragment's layers with the learned potential PET-MAD (104 atoms): 2,033 s on 16 vCPUs (AMD EPYC).", "anneals by molecular dynamics, and relaxations with a learned potential, and not DFT (84 atoms): 94 s on one shared H100.", "relaxations with a learned potential, and not DFT (84 atoms): 1 s on one shared H100.", "rev-vdW-DF2 relaxation of a slab in our DFT code, 4 runs (84 atoms): 54 to 101 s each on 16 vCPUs (AMD EPYC).", "rev-vdW-DF2 single point on a slab in our DFT code, with a search for lower electronic states, 4 runs (84 to 92 atoms): 39 to 488 s each on 16 vCPUs (AMD EPYC, Intel Xeon).", "a search for a fragment's poses with the learned potential PET-MAD (91 atoms): 764 s on 16 vCPUs (Intel Xeon).", "a search for a step's saddles with the learned potential PET-MAD, 2 runs (92 atoms): 1,966 to 2,218 s each on 16 vCPUs (Intel Xeon).", "rev-vdW-DF2 search for a saddle and its ends in our DFT code, with the learned potential PET-MAD choosing the steps, 2 runs (92 atoms): 2,297 to 9,776 s each on 16 vCPUs (Intel Xeon).", "r²SCAN+rVV10 single point on a slab in our DFT code, with a search for lower electronic states, 2 runs (84 to 92 atoms): 598 to 3,012 s each on 16 vCPUs (Intel Xeon).", "optB88-vdW single point on a slab in our DFT code, with a search for lower electronic states, 2 runs (84 to 92 atoms): 51 to 574 s each on 16 vCPUs (AMD EPYC).", "RPBE single point on a slab in our DFT code, with a search for lower electronic states, 2 runs (84 to 92 atoms): 39 to 444 s each on 16 vCPUs (AMD EPYC, Intel Xeon).", "rev-vdW-DF2 force constants of an adsorbate by finite differences in our DFT code, 2 runs (92 atoms): 677 to 1,179 s each on 16 vCPUs (AMD EPYC, Intel Xeon)."]}